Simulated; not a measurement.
{"formula": "Zr2Ti2GeSi", "space_group": "P4mm", "property": "magnetic moments under pressure", "method": {"name": "r²SCAN, from cells of slightly less and more volume with the shape and atoms relaxed, at 0 K", "program": "dft", "known_error": "In our tests of r²SCAN on three strongly magnetic metals, the net moment's fall with pressure was within 12% of the measured one in two of them, but three times too small in YFe₂, and in 29 crystals whose d ln m/d ln V was 1 or more, another meta-GGA found no magnetic order in half, and typically differed by a factor of two in the rest."}, "notes": ["The remaining notes are on the crystal's structure and ground state.", "r²SCAN can give a metal moments that are too large, or that the real one lacks, and can choose the wrong order."], "caution": "The crystal's structure or ground state is in some doubt; see the notes after the results.", "values": {"log_moment_slope_with_log_volume": 1.48, "hydrostatic_bulk_modulus_GPa": 133}, "structure": {"cell": {"a": 3.823, "c": 7.384}, "sites": [["Zr", "1a", 0, 0, 0], ["Zr", "1b", 0.5, 0.5, 0.2823], ["Ti", "2c", 0.5, 0, 0.6472], ["Ge", "1a", 0, 0, 0.3857], ["Si", "1b", 0.5, 0.5, 0.9016]], "relaxed_in": "r²SCAN", "starting_structure": "a calculated one from the Open Quantum Materials Database"}, "ground_state": {"method": "r²SCAN", "program": "dft", "energy_above_hull_meV_per_atom": 16, "magnetic_order": "ferromagnetic", "kind_of_order_is_decided_in_this_method": false}, "notes_on_the_results": {"notes": ["With 2% less and more volume (steps of 0.02 in ln V), and the shape and atoms relaxed, in the same magnetic order, the pressure changes by +2.77 and −2.56 GPa, which is a bulk modulus of 133 GPa. Each 1% of volume changes a by 0.35% and c by 0.29%.", "The integral of the spin density's size, which is 0.33 μB per atom, changes by −3.01% when squeezed and by +2.91% when stretched, so d ln m/d ln V is 1.48. The net moment changes by −0.045 and +0.044 μB per formula unit.", "The remaining notes are on the crystal's structure and ground state.", "The magnetic order is undecided, since the lowest states are too close to rank with confidence."]}, "run_times": {"this_property": ["r²SCAN relaxation in a fixed cell, 5 runs (6 atoms, 810 k-points, spin-polarised): from 12 s (2 steps) to 29 s (4 steps) on 16 vCPUs, summing to 97 s."]}}